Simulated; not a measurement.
{"formula": "SrRh2SnSb", "space_group": "P4/nmm", "property": "orbital make-up of the electronic states", "method": {"name": "r²SCAN, with Löwdin's projections of the states", "program": "our DFT code", "known_error": "In our tests on 61 crystals, our DFT code and VASP agreed within 0.05 eV on a centre and 1 point on a share nine times in ten, but another choice of orbitals often changes a share by 10 to 60% of itself, and typically moves a centre by 0.1 eV, or by 0.3 for an early metal's d and 0.7 for a metal's p."}, "notes": ["Our DFT code projects the states on free atoms' orbitals, made orthogonal by Löwdin's method, and our own script averages over energy, so counts and shares are approximate.", "A shell's centre is the mean energy of the middle 80% of its filled states, over all its element's atoms, and its marks are the means around their 10% and 90% points. Its count includes its share of the bonds, so a formally empty shell has one too.", "Energies are from the Fermi level, and states are counted down to −12 eV, or −17 for Sn 5s, Sn 5p, Sb 5s and Sb 5p. A shell may have gaps between its marks, so its centre is a mean and needn't be a level. Weight in a distant band can pull a mark far out, and the centre too.", "Densities of states are of both spins, and are converged to about 5%, except beside narrow peaks and in dips. Those at the Fermi level are averaged over about 0.1 eV, so beside a steep edge they take in its tail.", "The rest of the states lies in shells that aren't named, such as most elements' outer s, or in no orbital, as between the atoms. Most metals' empty p shells aren't projected on, so their neighbours' counts and shares take in part of that weight.", "The empty d shell of Sr is projected on for the shares, and not for the counts.", "The d shell of Sr is wide enough to take in part of the neighbours' states, so its weight at the Fermi level can be too high.", "These states are calculated without spin–orbit coupling, which would split Sb 5p and Sn 5p."], "caution": "The crystal's structure or ground state is in some doubt; see the notes after the results.", "structure": {"origin_choice": 2, "cell": {"a": 4.489, "c": 10.916}, "sites": [["Sr", "2c", 0.25, 0.25, 0.2479], ["Rh", "2a", 0.75, 0.25, 0], ["Rh", "2c", 0.25, 0.25, 0.6326], ["Sn", "2b", 0.75, 0.25, 0.5], ["Sb", "2c", 0.25, 0.25, 0.8723]], "relaxed_in": "r²SCAN", "starting_structure": "a calculated one from the Open Quantum Materials Database"}, "values": {"filled_shells": {"Rh 4d": {"electrons_per_atom": 8.6, "centre_eV": -2.46, "lower_mark_eV": -4.3, "upper_mark_eV": -1.1}, "Sn 5s": {"electrons_per_atom": 1.4, "centre_eV": -7.77, "lower_mark_eV": -9.7, "upper_mark_eV": -3.1}, "Sn 5p": {"electrons_per_atom": 2.8, "centre_eV": -3.1, "lower_mark_eV": null, "upper_mark_eV": -0.4}, "Sb 5s": {"electrons_per_atom": 1.6, "centre_eV": -10.23, "lower_mark_eV": -10.8, "upper_mark_eV": -6.3}, "Sb 5p": {"electrons_per_atom": 3.6, "centre_eV": -3.79, "lower_mark_eV": -5.1, "upper_mark_eV": -0.9}}, "states_at_the_fermi_level_per_eV_per_atom": 0.72, "mean_states_per_eV_per_atom_in_ranges_from_the_fermi_level": {"−1.5 to 0 eV": 0.57, "−0.3 to 0 eV": 0.72, "0 to 0.3 eV": 0.65, "0 to 1.5 eV": 0.47}, "shares_at_the_fermi_level_percent": {"Rh 4d": 46, "Sn 5p": 17, "Sr 4d": 15, "Sb 5p": 14, "Sb 5s": 1, "Sn 5s": 1, "the rest": 6}, "states_at_the_fermi_level_per_eV_per_atom_of_its_element": {"Sr 4d": 0.52, "Rh 4d": 0.82, "Sn 5s": 0.039, "Sn 5p": 0.6, "Sb 5s": 0.051, "Sb 5p": 0.49}}, "ground_state": {"method": "r²SCAN", "program": "our DFT code", "energy_above_hull_meV_per_atom": 0, "magnetic_order": "antiferromagnetic", "kind_of_order_is_decided_in_this_method": false}, "notes_on_the_results": {"notes": ["Part of Sn 5p lies far down, among the s bands, which pull its lower mark down to −6.6 eV, so that isn't given as a value.", "Within 1.5 eV of the Fermi level the density of states, per eV and atom and averaged over about 0.1 eV, is highest (0.88) at the lower end of that range. Within 1.5 eV of the Fermi level it is lowest (0.30) at +1.40 eV.", "The remaining notes are on the crystal's structure and ground state.", "The magnetic order is undecided, since the lowest states are too close to rank with confidence. DFT often gives a metal weak moments that the real one lacks, so this one's may not be real."]}, "run_times": {"this_property": ["Our DFT code, r²SCAN single point with density of states, 2 runs (20 atoms, 192 k-points, 675-point k-mesh for the density of states, spin-polarised): 83 to 86 s each on 16 vCPUs (AMD EPYC).", "Of these, the runs added for the analysis of the shells (methods run: r²SCAN) used 23 vCPU-minutes.", "Of these, the runs added for the analysis of the Fermi level (methods run: r²SCAN) used 22 vCPU-minutes.", "A calculation may also rest on runs that weren't added for it."]}}